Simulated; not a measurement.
{"material": "amorphous HfSiO₄", "defect": "Sr in place of Hf", "method": "These results are calculated by density functional theory, in the hybrid HSE06 unless a key names another functional. The film is modelled by 6 periodic cells, with no surface, which were chosen from 8 for a low energy, a wide gap and few dangling bonds. First the learned potential PET-MAD-S 1.6 quenched them from the melt at about 70 K/ps, with springs to keep hot anions from pairing. r²SCAN then aged each by keeping whichever of over 100 local disturbances lowered it, and r²SCAN+rVV10 relaxed it to zero stress. Plain r²SCAN then relaxed its atoms once more. Each site is a random Hf atom of a cell. The film only relaxes about the defect, and isn't melted or annealed with it, so an impurity that was there during growth may be bonded otherwise. Our plane-wave PAW DFT code relaxed each charge at fixed volume and spin, first in r²SCAN (500 eV) from distorted starts and from the neighbouring charges' structures, and then in HSE06 (450 eV) from the best of those, at Γ. Spin–orbit coupling and zero-point motion are left out. Charged cells have Kumagai and Oba's correction, and vertical levels that of Gake et al., both in our own code, with the film's dielectric constants from perturbation theory in r²SCAN, at Γ in one to three of its cells.", "known_error": "In our tests, mostly on vacancies, H and main-group guests in oxides and nitrides, a site's thermodynamic level in HSE06 moved by 0.05 eV in VASP at the same structures (root mean square), by 0.2 in a cell four times as large, and by 0.2 with 60% more starts, which moved a mean of six sites by 0.1. Most hardly moved, and a few by 1 eV or more. Those starts moved HSE06's vertical levels by 0.4 eV, and formation energies in both HSE06 and r²SCAN by 0.2, apart from two sites in Si₃N₄. Where we compared them, HSE06's gaps of such cells lay from about 1.5 eV under measured ones (SiO₂ and AlN) to about 1 over (Nb₂O₅), so whether a level near an edge is in a real film's gap isn't settled.", "check_against_measurements": "In HSE06, eleven vertical levels in amorphous oxides were 0.9 eV from measured absorption, photoemission and detrapping energies (root mean square), which misses our bar of 0.6, though an absorption also has the attraction that these leave out. The error in a change was 1.2 eV, against 2.1 for predicting none. HSE06's thermodynamic levels in two silicate glasses failed against redox potentials in melts: under 80% of pairs were in order, and changes were worse than predicting none. A melt compensates each charge and these cells don't, and the errors follow the defect's charge, by about 1 eV for each unit.", "definitions": "A level is the Fermi level at which two relaxed charges are equal in energy, whatever barrier lies between them. A vertical level keeps the atoms of its first charge, and has no attraction between electron and hole. Each method's edges are its own highest filled and lowest empty levels of the same cell with nothing added. They can be tail states, and they and the film's own traps can lie on the miscoordinated atoms that a fast quench leaves. U is the level at which a charge gains an electron less that at which it loses one. It is given only at sites where every carrier is on or beside the defect, and the spin on the Sr changes in both steps with no bond between anions made or broken, so its mean needn't be the difference of the mean levels. A carrier counts as spread if under about half of it lies in a sphere of 15 atoms' volume. So small a cell can't hold a shallow, hydrogen-like state. A state with no unpaired electron is spin-restricted. Each method has its own state of each charge, which is the lowest that it found, except that one with a spread carrier has to be 0.7 eV lower to count, and one with a carrier trapped elsewhere 0.5 eV. Charges that weren't tried can be lower, as the film itself can trap further carriers. A bond is any contact within 0.45 Å of the covalent radii's sum that no third atom bridges at over 80°. Formation energies have the Fermi level at the method's own valence edge, and exchange atoms with fcc Sr and hcp Hf. They leave out what the glass itself gained, where undoing the defect shows a gain. If the Sr held all the change, its formal valence would be the charge plus 4. An atom's spin or share is that in its Voronoi cell.", "charges_tried": ["0", "−1", "−2"], "site": "4 of 6", "place_angstrom": [11.41, 11.2, 8.56], "bonds_of_the_Hf_that_was_there_in_r2scan": "O at 1.96, O at 1.99, O at 2.11, O at 2.11, O at 2.15, O at 2.20 Å", "the_host_cells_atoms_by_number_of_bonds_in_r2scan": {"Hf": {"5": 4, "6": 9, "7": 5}, "O": {"2": 37, "3": 33, "4": 2}, "Si": {"4": 18}}, "structure_before_relaxing_made_from_the_r2scan_host": {"lattice_angstrom": [[11.671, 0.136, -0.065], [0.136, 11.793, 0.113], [-0.066, 0.114, 11.023]], "positions_angstrom": {"Hf1": [4.65, 9.94, 5.41], "Hf2": [6.62, 8.73, 2.95], "Hf3": [5.67, 0.86, 3.98], "Hf4": [9.27, 8.8, 1.05], "Hf5": [10.23, 3.2, 1.16], "Hf6": [3.83, 8.27, 1.97], "Hf7": [5.29, 6.45, 5.55], "Hf8": [5.61, 5.52, 9.22], "Hf9": [6.31, 8.98, 8.08], "Hf10": [10.28, 2.3, 8.36], "Hf11": [6.39, 11.01, 0.47], "Hf12": [8.24, 10.66, 5.15], "Hf13": [5.71, 2.35, 0.66], "Hf14": [7.97, 11.83, 8.65], "Hf15": [9.15, 7.39, 5.7], "Hf16": [7.79, 4.68, 6.71], "Hf17": [9.25, 2.15, 4.93], "O18": [7.54, 10.64, 6.95], "O19": [0.67, 1.09, 8.43], "O20": [11.48, 3.58, 7.49], "O21": [1.17, 6.86, 9.68], "O22": [1.81, 2.32, 6.34], "O23": [0.93, 4.69, 5.54], "O24": [10.71, 7.82, 8.32], "O25": [3.38, 10.98, 4.02], "O26": [9.76, 3.53, 10.1], "O27": [8.96, 8.13, 10.3], "O28": [9.8, 1.26, 1.34], "O29": [9.29, 5.88, 3.7], "O30": [0.27, 10.84, 6.74], "O31": [4.72, 10.29, 7.57], "O32": [9.98, 5.2, 1.3], "O33": [6.14, 0.87, 2.03], "O34": [3.28, 0.73, 7.89], "O35": [2.2, 9.01, 2.75], "O36": [5.1, 0.8, 10.74], "O37": [0.75, 9.47, 9.25], "O38": [7.55, 3.04, 0.27], "O39": [1.28, 7.79, 7.23], "O40": [2.63, 3.85, 2.88], "O41": [7.49, 4.55, 8.91], "O42": [5.82, 8.44, 6.19], "O43": [0.48, 3.04, 1.47], "O44": [7.77, 3.82, 4.8], "O45": [8.24, 8.19, 7.69], "O46": [6.71, 10.28, 9.63], "O47": [8.19, 11.91, 10.83], "O48": [2.85, 3.02, 0.34], "O49": [10.01, 11.86, 4.85], "O50": [3.21, 7.4, 0.32], "O51": [4.95, 3.49, 9.88], "O52": [6.02, 0.78, 8.04], "O53": [11.15, 2.63, 5.03], "O54": [9.58, 10.19, 8.83], "O55": [1.72, 5.28, 0.78], "O56": [2.62, 9.2, 5.48], "O57": [9.0, 2.96, 6.75], "O58": [11.02, 7.04, 5.2], "O59": [4.76, 8.36, 3.94], "O60": [8.16, 2.05, 8.95], "O61": [5.77, 5.23, 7.15], "O62": [3.35, 5.34, 9.81], "O63": [4.64, 2.51, 4.15], "O64": [10.49, 0.72, 9.95], "O65": [5.55, 7.44, 8.97], "O66": [5.17, 9.63, 1.46], "O67": [9.67, 0.57, 7.51], "O68": [6.45, 5.68, 0.0], "O69": [5.45, 6.95, 2.13], "O70": [7.2, 4.95, 2.42], "O71": [1.85, 6.92, 4.72], "O72": [10.32, 10.45, 0.78], "O73": [4.59, 5.15, 4.21], "O74": [0.56, 10.4, 4.23], "O75": [7.75, 9.99, 1.79], "O76": [9.26, 3.27, 3.03], "O77": [0.17, 5.55, 3.18], "O78": [9.28, 5.81, 6.89], "O79": [6.27, 10.54, 4.17], "O80": [7.31, 6.32, 5.37], "O81": [7.77, 7.42, 1.72], "O82": [2.49, 3.04, 8.75], "O83": [10.49, 7.73, 2.14], "O84": [10.0, 9.55, 5.61], "O85": [8.04, 8.71, 4.37], "O86": [7.51, 0.94, 4.7], "O87": [4.97, 3.69, 1.9], "O88": [4.8, 0.22, 5.76], "O89": [3.67, 6.99, 6.59], "Si90": [9.37, 8.56, 8.81], "Si91": [6.72, 6.18, 1.47], "Si92": [3.33, 3.66, 9.94], "Si93": [0.61, 7.98, 8.66], "Si94": [10.43, 6.18, 2.49], "Si95": [9.82, 11.92, 0.34], "Si96": [11.12, 10.73, 5.34], "Si97": [4.7, 0.16, 7.4], "Si98": [4.22, 3.85, 3.33], "Si99": [2.11, 9.98, 4.02], "Si100": [0.49, 3.26, 6.1], "Si101": [2.05, 1.76, 7.84], "Si102": [0.53, 5.99, 4.7], "Si103": [2.3, 6.34, 10.68], "Si104": [8.12, 3.38, 9.85], "Si105": [1.89, 3.8, 1.45], "Si106": [8.33, 4.56, 3.47], "Si107": [2.34, 7.66, 6.06], "Sr108": [11.41, 11.2, 8.56]}}, "gap_in_hse06_ev": 5.93, "gap_in_r2scan_ev": 4.77, "levels": [{"charges": "0/−1", "above_valence_edge_in_hse06_ev": 2.69, "below_conduction_edge_in_hse06_ev": 3.25, "above_valence_edge_in_r2scan_ev": 1.29, "notes_on_hse06": ["Here the spin changes on the atoms beside the Sr, and hardly on the Sr itself."]}, {"charges": "−1/−2", "above_valence_edge_in_hse06_ev": 1.51, "below_conduction_edge_in_hse06_ev": 4.42, "above_valence_edge_in_r2scan_ev": 1.12, "notes_on_hse06": ["Here the spin changes on the atoms beside the Sr, and hardly on the Sr itself."]}, {"charges": "0/−2", "above_valence_edge_in_hse06_ev": 2.1, "below_conduction_edge_in_hse06_ev": 3.84, "above_valence_edge_in_r2scan_ev": 1.2}], "vertical_levels": [{"from_charge": "−1", "to_charge": "−2", "above_valence_edge_in_hse06_ev": 3.06, "below_conduction_edge_in_hse06_ev": 2.88}, {"from_charge": "−2", "to_charge": "−1", "above_valence_edge_in_hse06_ev": 0.61, "below_conduction_edge_in_hse06_ev": 5.32}], "states_in_hse06": [{"charge": "0", "unpaired_electrons": 0, "carriers": "on or beside the defect", "lowest_of_the_charges_tried_at_fermi_levels": "below 2.10 eV", "formation_energy_in_r2scan_ev": 5.96, "bonds_of_the_added_Sr": "O at 2.27, O at 2.40, O at 2.44, O at 2.67, O at 2.68, O at 2.85, O at 3.00 Å", "new_bonds_between_anions": ["O30–O67 at 1.45 Å"], "other_minima": [{"uncorrected_energy_over_this_in_hse06_ev": 0.61, "unpaired_electrons": 0, "carriers": "some trapped elsewhere in the film"}, {"uncorrected_energy_over_this_in_hse06_ev": 1.23, "unpaired_electrons": 2, "carriers": "some trapped elsewhere in the film"}], "unpaired_electrons_tried_in_either_method": [0, 2], "starts": {"HSE06": 3, "r²SCAN": 15}, "largest_force_ev_per_angstrom": 0.027, "relaxed_positions_of_atoms_that_moved_over_0.15_angstrom": {"Hf10": [10.47, 2.31, 8.38], "Hf14": [7.8, 11.8, 8.79], "O19": [0.74, 1.35, 8.56], "O21": [1.13, 6.67, 9.67], "O24": [10.99, 8.43, 8.5], "O27": [8.98, 8.27, 10.2], "O30": [-0.34, 11.56, 6.81], "O37": [1.77, 9.15, 9.02], "O39": [1.2, 7.38, 7.12], "O45": [8.4, 8.29, 7.63], "O47": [8.07, 11.96, 10.92], "O49": [9.88, 11.85, 4.57], "O50": [3.07, 7.37, 0.46], "O52": [5.88, 0.8, 8.14], "O54": [9.39, 10.46, 8.81], "O58": [11.02, 7.17, 5.06], "O60": [8.24, 1.96, 8.87], "O64": [10.36, 0.9, 9.98], "O67": [10.09, 0.8, 6.89], "O74": [0.63, 10.48, 4.58], "O82": [2.69, 3.15, 8.66], "Si90": [9.46, 8.84, 8.77], "Si93": [0.92, 7.91, 8.62], "Si96": [10.96, 10.88, 5.32], "Si99": [2.12, 9.98, 4.18], "Sr108": [11.97, 11.0, 9.25]}}, {"charge": "−1", "unpaired_electrons": 1, "carriers": "on or beside the defect", "formation_energy_in_r2scan_ev": 7.25, "correction_included_in_hse06_ev": 0.22, "bonds_of_the_added_Sr": "O at 2.27, O at 2.38, O at 2.41, O at 2.50, O at 2.56, O at 2.88 Å", "atoms_with_most_spin": [{"atom": "O37", "spin": 0.86, "from_the_added_atom_angstrom": 2.5, "bonds": "Si at 1.68, Sr at 2.50 Å"}], "other_minima": [{"uncorrected_energy_over_this_in_hse06_ev": -0.36, "unpaired_electrons": 1, "carriers": "some trapped elsewhere in the film"}], "unpaired_electrons_tried_in_either_method": [1], "starts": {"HSE06": 3, "r²SCAN": 11}, "largest_force_ev_per_angstrom": 0.044, "relaxed_positions_of_atoms_that_moved_over_0.15_angstrom": {"Hf13": [5.87, 2.38, 0.71], "Hf15": [9.27, 7.43, 5.45], "Hf16": [8.0, 4.9, 6.82], "Hf17": [9.23, 2.01, 5.42], "O19": [0.72, 1.28, 8.52], "O20": [11.6, 3.69, 7.58], "O21": [1.1, 6.62, 9.65], "O23": [0.74, 4.65, 5.4], "O24": [10.9, 8.29, 8.47], "O25": [3.17, 10.88, 4.18], "O30": [0.3, 10.73, 6.85], "O37": [1.78, 8.91, 8.88], "O38": [7.71, 3.13, 0.32], "O39": [1.15, 7.22, 7.01], "O41": [7.64, 4.71, 8.99], "O44": [7.94, 3.84, 4.96], "O50": [3.07, 7.44, 0.29], "O53": [11.11, 2.5, 5.24], "O54": [9.37, 10.34, 8.84], "O56": [2.56, 8.96, 5.51], "O57": [9.14, 3.27, 7.0], "O58": [11.14, 7.17, 4.87], "O64": [10.29, 0.81, 9.87], "O67": [9.37, 0.87, 7.2], "O70": [7.19, 4.98, 2.59], "O71": [1.99, 6.68, 4.55], "O72": [10.28, 10.46, 0.63], "O74": [0.43, 10.15, 4.31], "O77": [0.18, 5.51, 2.99], "O78": [9.51, 6.07, 6.83], "O82": [2.7, 3.09, 8.7], "O84": [9.93, 9.46, 5.74], "O89": [3.66, 6.77, 6.59], "Si90": [9.35, 8.74, 8.79], "Si93": [0.75, 7.65, 8.48], "Si96": [11.11, 10.62, 5.51], "Si99": [1.98, 9.8, 4.11], "Si102": [0.55, 5.94, 4.5], "Si107": [2.36, 7.37, 5.95], "Sr108": [11.85, 10.95, 9.06]}}, {"charge": "−2", "unpaired_electrons": 0, "lowest_of_the_charges_tried_at_fermi_levels": "above 2.10 eV", "formation_energy_in_r2scan_ev": 8.36, "correction_included_in_hse06_ev": 0.85, "bonds_of_the_added_Sr": "O at 2.29, O at 2.30, O at 2.42, O at 2.46, O at 2.64, O at 2.88 Å", "unpaired_electrons_tried_in_either_method": [0], "starts": {"HSE06": 2, "r²SCAN": 8}, "largest_force_ev_per_angstrom": 0.029, "relaxed_positions_of_atoms_that_moved_over_0.15_angstrom": {"Hf13": [5.87, 2.37, 0.71], "Hf15": [9.23, 7.51, 5.59], "Hf16": [7.96, 4.88, 6.8], "Hf17": [9.21, 2.03, 5.37], "O19": [0.72, 1.33, 8.55], "O20": [11.55, 3.7, 7.58], "O21": [1.09, 6.53, 9.65], "O23": [0.71, 4.68, 5.43], "O24": [10.91, 8.27, 8.48], "O25": [3.19, 10.88, 4.13], "O30": [0.29, 11.03, 6.7], "O37": [1.69, 9.01, 9.11], "O38": [7.71, 3.12, 0.31], "O39": [1.18, 7.3, 7.12], "O41": [7.61, 4.7, 8.98], "O44": [7.92, 3.85, 4.93], "O53": [11.09, 2.54, 5.22], "O54": [9.35, 10.34, 8.83], "O56": [2.54, 9.03, 5.53], "O57": [9.1, 3.26, 6.98], "O58": [11.07, 7.2, 4.95], "O64": [10.25, 0.77, 9.81], "O67": [9.33, 0.87, 7.14], "O71": [1.94, 6.75, 4.63], "O72": [10.26, 10.45, 0.63], "O74": [0.43, 10.19, 4.24], "O78": [9.47, 6.03, 6.85], "O82": [2.72, 3.11, 8.7], "Si90": [9.39, 8.74, 8.77], "Si93": [0.85, 7.79, 8.63], "Si99": [1.98, 9.83, 4.1], "Si107": [2.33, 7.45, 6.04], "Sr108": [11.92, 10.94, 8.91]}}]}